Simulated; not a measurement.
{"formula": "C3H3IO2", "space_group": "Cmce", "property": "spin–orbit splittings at the band edges", "method": {"name": "r²SCAN with spin–orbit coupling", "program": "dft", "known_error": "In our tests on 11 semiconductors with no atom heavier than tellurium, r²SCAN's split-off energies were typically 5% under the measured ones (in Carrier and Wei, arXiv:cond-mat/0403409), while its gaps are usually too narrow, and its spin splittings have had only one test against measurement (Sakano et al., arXiv:1205.3005)."}, "notes": ["The bands, and so the gap, were made self-consistent with spin–orbit coupling, with no atom moved.", "The crystal has an inversion, which with time reversal keeps every level twofold, so no band's spins are split.", "Coordinates of k are in the reciprocal axes of the conventional cell.", "The remaining notes are on the crystal's structure and ground state.", "In a crystal of molecules, the gap in r²SCAN+rVV10 was typically 35 to 45% narrower than by G₀W₀ in our tests.", "With spin–orbit coupling a gap in r²SCAN+rVV10 is usually too narrow, so it needn't be nearer the real one than the gap without."], "values": {"r²SCAN_gap_without_the_coupling_eV": 2.85, "r²SCAN_gap_with_the_coupling_eV": 2.64, "valence_top_at": "near k = (0.15, 0.01, 0)", "conduction_bottom_at": "Γ", "valence_spin_splitting_meV": 0, "valence_spin_splitting_coefficient_α_eV_Å": 0, "conduction_spin_splitting_meV": 0, "conduction_spin_splitting_coefficient_α_eV_Å": 0}, "structure": {"cell": {"a": 6.166, "b": 5.569, "c": 27.361}, "sites": [["C", "8f", 0, 0.0671, 0.1267], ["C", "8f", 0, 0.1152, 0.5651], ["C", "8f", 0, 0.1994, 0.616], ["H", "8f", 0, 0.0744, 0.9005], ["H", "8f", 0, 0.0596, 0.6436], ["H", "8f", 0, 0.2091, 0.4979], ["O", "8f", 0, 0.1023, 0.444], ["O", "8f", 0, 0.2168, 0.0316], ["I", "8f", 0, 0.0647, 0.8023]], "relaxed_in": "r²SCAN+rVV10", "starting_structure": "a measured one from the Crystallography Open Database"}, "ground_state": {"method": "r²SCAN+rVV10", "program": "dft", "energy_above_hull_meV_per_atom": 246, "magnetic_order": "none"}, "notes_on_the_results": {"notes": ["Without the coupling, neither edge is a threefold level that lies clear of the other bands, so no split-off energy is given.", "The remaining notes are on the crystal's structure and ground state.", "Its volume ends 7% smaller than in the measured structure from which it began. The calculation leaves out thermal and zero-point expansion."]}, "run_times": {"this_property": ["r²SCAN single point (36 atoms, 32 k-points): 31 s on 4 vCPUs (Intel Xeon).", "r²SCAN single point (36 atoms, 100 k-points): 14 s on 16 vCPUs (Intel Xeon).", "r²SCAN single point with band energies, 3 runs (36 atoms, 32 k-points): from 6 s (bands at 10 k-points) to 13 s (bands at 55 k-points) on 16 vCPUs, summing to 26 s.", "r²SCAN+SOC single point with band energies (36 atoms, 32 k-points, with a search for the band edges over many further k-points): 18 s on 16 vCPUs (AMD EPYC).", "Together these used 18 vCPU-minutes."]}}